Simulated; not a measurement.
{"formula": "ScCo2SiC", "space_group": "Cmcm", "property": "plasma frequency and Fermi velocity", "method": {"name": "r²SCAN", "program": "The DFT code and BoltzTraP2 26.3.1", "known_error": "In our tests on 28 metals, its plasma frequencies missed the measured ones by 13% in the median and were mostly too high, most of all in the magnets Fe and FeSn, at 1.7 and 2.6 times the measured."}, "notes": ["BoltzTraP2 interpolated the bands from 770 irreducible k-points. The sums over the Fermi surface are at 300 K, without spin–orbit coupling. The plasma frequency is Drude's, unscreened. All electrons are taken to have one mean free path λ, which isn't calculated. Correlations that make electrons heavier are left out."], "structure": {"cell": {"a": 3.529, "b": 10.294, "c": 6.536}, "sites": [["Sc", "4c", 0, 0.4547, 0.25], ["Co", "8f", 0, 0.1632, 0.055], ["Si", "4c", 0, 0.7314, 0.25], ["C", "4a", 0, 0, 0]], "relaxed_in": "r²SCAN", "starting_structure": "a calculated one, made by putting other elements into a structure from the Materials Project or the Crystallography Open Database and relaxing it with the learned potential PET-OMat"}, "values": {"plasma_frequency_eV": 3.12, "rms_fermi_velocity_1e5_m_per_s": 3.88, "resistivity_times_mean_free_path_1e-16_ohm_m2": 20.6, "lowest_plasma_frequency_eV": 2.8, "highest_plasma_frequency_eV": 3.5, "resistivity_times_mean_free_path_along_best_axis_1e-16_ohm_m2": 17.1, "resistivity_times_mean_free_path_along_worst_axis_1e-16_ohm_m2": 26.6}, "ground_state": {"method": "r²SCAN", "program": "dft", "energy_above_hull_meV_per_atom": 0, "magnetic_order": "none"}, "notes_on_the_results": {"notes": ["The plasma frequency is 3.50 eV along c, 3.02 along b and 2.80 along a, with a root mean square of 3.12. On their own k-mesh, these sums have 0.29 states per eV and atom at the Fermi level.", "The resistivity times λ is 17.1 × 10⁻¹⁶ Ω m² along c, 20.0 along b and 26.6 along a, with a harmonic mean of 20.6."]}, "run_times": {"this_property": ["r²SCAN single point with band energies, 5 runs (10 atoms, 400 k-points): from 9 s (bands at 120 k-points) to 19 s (bands at 770 k-points) on 16 vCPUs (AMD EPYC), summing to 69 s.", "BoltzTraP2, band interpolation and Boltzmann transport, 3 runs (10 atoms, 6 bands): from 11 s (306 irreducible k-points) to 14 s (120 irreducible k-points) on 4 vCPUs (Intel Xeon), summing to 36 s.", "Together these used 21 vCPU-minutes."]}}